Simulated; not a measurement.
{"formula": "Pd3RhTe2", "space_group": "Ibam", "property": "optical response and colour of a metal", "method": {"name": "r²SCAN", "program": "dft", "known_error": "In our tests on 21 metals, its reflectance near 633 nm missed the measured one by 4 percentage points in the median, but by 19 to 28 in copper, TiN and AuAl₂, and in an earlier test by 38 in VN."}, "notes": ["The spectrum is that of independent particles, without local fields or spin–orbit coupling. The free electrons' damping isn't calculated, but taken as 0.1 eV. The transitions between bands are smeared by 0.1 eV, and their lifetimes, which would smooth peaks and dips, are left out.", "A reflectance is a flat surface's at normal incidence, and the colour is that of its mirror reflection in daylight. They and ε are means over polarisations. The film is free-standing and has that mean ε, and the sunlight is AM1.5G. The sphere is far smaller than the wavelength, and a value for a range is a mean over photon energy.", "The lowest plasmon is taken as the first energy at which ε₁ rises through zero with an ε₂ under 2, or under 5 if that zero is sharp. The strongest peak of energy loss can lie far higher. Over 8 eV ε₁ often grazes zero, so the plasmon can be many eV wide, and another zero could have counted. Its energy hasn't been tested against measurement."], "values": {"unscreened_plasma_energy_of_free_electrons_eV": 3.88, "least_unscreened_plasma_energy_over_polarisations_eV": 3.31, "polarisation_of_plasmon_and_onset": "along a", "lowest_plasmon_eV": 14.54, "interband_onset_eV": null, "reflectance_percent": {"450 nm": 45, "550 nm": 50, "633 nm": 58, "650 nm": 59}, "permittivity_at_633_nm": {"ε1": -5.7, "ε2": 17}, "interband_ε2": {"0.5 eV": 63, "0.75 eV": 38, "1 eV": 38, "1.25 eV": 30, "1.5 eV": 24, "2 eV": 16, "3 eV": 11, "5 eV": 5.6}, "plasmonic_quality_−ε1/ε2_at_633_nm": 0.34, "colour_CIELAB": {"L*": 77, "a*": 4, "b*": 7, "C*": 8}, "sunlight_absorbed_by_an_opaque_piece_percent": 41, "daylight_through_a_10_nm_film_percent": 32, "width_of_hyperbolic_range_eV": 0.0, "absorption_of_a_small_sphere_in_water_um2_per_um3": {"400 to 700 nm": 20, "700 to 1350 nm": 5.4}, "mean_interband_ε2_from_800_to_2500_nm": 36}, "structure": {"cell": {"a": 5.89, "b": 12.96, "c": 5.77}, "sites": [["Pd", "4a", 0, 0, 0.25], ["Pd", "8j", 0.2495, 0.1551, 0], ["Rh", "4b", 0.5, 0, 0.25], ["Te", "8j", 0.2351, 0.3634, 0]], "relaxed_in": "r²SCAN", "starting_structure": "a calculated one from the Alexandria database"}, "ground_state": {"method": "r²SCAN", "program": "dft", "energy_above_hull_meV_per_atom": 87, "magnetic_order": "none"}, "notes_on_the_results": {"notes": ["The free electrons' plasma energy is 3.88 eV (4.3 along a, 3.3 along b and 3.9 along c). The plasmon is given for light polarised along a, where the crystal conducts best. That polarisation's ε₁ first rises through zero at 2.81 eV, but with an ε₂ of 10 that is too damped to count as a plasmon. The lowest zero that is sharp, or has little loss, is the plasmon at 14.54 eV.", "Up to 8 eV, the mean ε₂ of the transitions between bands has a local peak of 7.1 at 5.4 eV. For light polarised along a, the ε₂ of the transitions between bands is already over 1 at 0.3 eV, the lowest energy that is looked at, so no onset is given. A clear window, in which it stays under 1 just above the plasmon, is looked for only where the plasmon lies under 5 eV.", "At 633 nm, depending on the polarisation, it reflects 57% along a, 55% along b and 63% along c, a contrast of 8 points.", "Between 0.5 and 5 eV, a small sphere of it in water absorbs with its most prominent peak at 4.76 eV, where its cross-section for each volume is 70 μm² per μm³ and ε is −1.3 + 5.1i for the polarisation that absorbs most. The sphere's plasmon needs ε₁ near −3.5 and a small ε₂.", "From 3.52 eV to 4.97 eV, ε₁ is negative for one polarisation and positive for another, and that is the widest of several such stretches. But to count as hyperbolic it has to be larger in size than ε₂ in both, and no such range is 0.05 eV wide. Within that stretch it comes nearest at 4.36 eV, where ε is −2.0 + 6.7i along a, 1.9 + 8.5i along b and −2.7 + 6.9i along c."]}, "run_times": {"this_property": ["r²SCAN single point with independent-particle optics (12 atoms, 288 k-points, 144-point k-mesh for the optics, 210 bands, k·p interpolation between the k-points): 1.9 min on 4 vCPUs (AMD EPYC)."]}}